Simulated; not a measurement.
{"formula": "Li3Tl2I5", "space_group": "C2/m", "property": "refractive index and optical absorption", "method": {"name": "r²SCAN+rVV10 by independent particles, moved to HSE06's gap, without excitons, local fields, phonons or spin–orbit coupling", "program": "dft", "known_error": "In our tests on 54 crystals with direct gaps over 1.2 eV, it missed the refractive index measured below the gap by 3% on average, while Abbe numbers were about a quarter too high, and absorption near the edge was often only half the measured."}, "notes": ["If p, d or f levels of Tl and I form a band edge, spin–orbit coupling mixes them, which can shrink the spread between polarisations.", "The onsets share the error of HSE06's gap. In our tests on ten halides of Tl or Pb, HSE06 without spin–orbit coupling missed the measured gap by 0.3 eV on average, either way.", "In our tests on five halides of Tl or Pb, HSE06's gap with the coupling was 0.4 to 1.0 eV narrower than the measured one.", "Coordinates of k are in the reciprocal axes of the conventional cell.", "The remaining notes are on the crystal's structure and ground state.", "Without spin–orbit coupling, the gap in r²SCAN+rVV10 of a halide of Tl or Pb is typically about 10% too narrow.", "With spin–orbit coupling a gap in r²SCAN+rVV10 is usually too narrow, so it needn't be nearer the real one than the gap without."], "caution": "Some of these results are doubtful; see the notes after them.", "structure": {"cell": {"a": 15.277, "b": 4.511, "c": 10.929, "beta": 117.93}, "sites": [["Li", "2a", 0, 0, 0], ["Li", "4i", 0.4333, 0, 0.6915], ["Tl", "4i", 0.1757, 0, 0.7441], ["I", "2d", 0, 0.5, 0.5], ["I", "4i", 0.1627, 0, 0.3015], ["I", "4i", 0.3914, 0, 0.0642]], "relaxed_in": "r²SCAN+rVV10", "starting_structure": "a calculated one, made by putting other elements into a structure from the Materials Project or the Crystallography Open Database and relaxing it with the learned potential PET-OMat"}, "values": {"refractive_index_at_long_wavelengths": 2.15, "electronic_permittivity": 4.61, "refractive_index_at_589_nm": 2.25, "refractive_index_at_589_nm_by_polarisation": {"at 20° from c": 2.23, "along b": 2.25, "at 48° from a": 2.26}, "birefringence_at_long_wavelengths": 0.026, "birefringence_at_589_nm": 0.034, "abbe_number": 15, "onset_of_direct_absorption_at_1_per_μm_eV": 3.93, "onset_above_band_gap_eV": 0.28, "onset_of_direct_absorption_at_10_per_μm_eV": 4.37, "direct_absorption_at_589_nm_per_μm": 0, "efficiency_of_an_ideal_solar_cell_0.5_μm_thick_by_direct_absorption_percent": 0.2}, "ground_state": {"method": "r²SCAN+rVV10", "program": "dft", "energy_above_hull_meV_per_atom": 9, "magnetic_order": "none"}, "notes_on_the_results": {"notes": ["Every transition is moved up by 0.34 eV, which makes the least direct gap 3.75 eV, as in HSE06. The band gap in HSE06 is 3.64 eV, and without phonons nothing is absorbed between the two.", "The transition across r²SCAN+rVV10's least direct gap, at the zone-boundary point k = (1, 0, 0), is allowed: its Kane energy 2|p|²/m is 2.10 eV, as a mean over polarisations.", "Some polarisation reaches 1 per μm at 3.78 eV, and at 4.25 eV all of them do, a spread of 0.47 eV. The first polarisation lies nearly perpendicular to the bc plane and the last along b, 90° apart.", "Up to 11 eV, the mean ε₂, smoothed by 0.1 eV, has peaks of 10 at 5.2 eV and 5.3 at 8.6 eV.", "Spin–orbit coupling, which is left out, narrows the least direct gap by 0.45 eV, and may move the onsets by as much."]}, "run_times": {"this_property": ["HSE06 single point with band energies (10 atoms, 24 k-points, bands at 4 k-points): 24 s on 16 vCPUs (Intel Xeon).", "r²SCAN+rVV10 single point with independent-particle optics (10 atoms, 54 k-points, 118 bands, k·p interpolation between the k-points): 92 s on 4 vCPUs (Intel Xeon).", "r²SCAN+rVV10 single point with independent-particle optics (10 atoms, 54 k-points, 1 k-point for the optics, 24 empty bands): 46 s on 4 vCPUs (Intel Xeon).", "Together these used 16 vCPU-minutes."]}}